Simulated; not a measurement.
{"series": "on α-cristobalite SiO₂(101) with 4.9 single silanols per nm²: first a precursor of Zr binds at O–H and loses NMe₂ as HNMe₂; and in this step an H atom takes the grafted group's NMe₂, as HNMe₂", "what_changes": "the rest of the precursor", "about": "These values are gathered from the members' own records, and the series may have further members that aren't given here. A pair of members is compared in the methods that have both. The methods disagree on it if two put it in opposite orders, each by more than any stated margin, and it's otherwise too close to tell if one is within that margin. Signs are counted likewise. A percentage is null where the mean size is within the margin. Agreement between methods doesn't show that they're right.", "quantities": [{"quantity": "the barrier from the lowest earlier minimum on the surface to the saddle, in eV", "methods_and_checks": ["Plane-wave PAW DFT on slabs in the DFT code, with no zero-point terms. A learned potential proposed the structures, r²SCAN+rVV10 converged them, and any other method is a single point on those. This sort of step hasn't been checked against measurements. Where 17 of our saddles' energies from the gas were set against experiments, mostly for small molecules on silicon and metals, r²SCAN+rVV10 was off by 0.38 eV on average (70% of their mean size), and too low in 16. On the same structures the error was 0.30 eV (55%) in rev-vdW-DF2, 0.28 eV (51%) in RPBE. RPBE has no dispersion term, so can put a state that dispersion binds, as it does a large adsorbed molecule, far too high. The methods' agreement is therefore also counted without it."], "members": [{"member": "Zr(NMe₂)₄", "note": "Its own record lists a doubt. It counts from a metastable form of the surface, which other members may not.", "r²SCAN+rVV10": 0.27, "HSE06-D3(BJ)": 0.16, "rev-vdW-DF2": 0.22, "RPBE": 0.12, "ωB97M-V": 0.18}, {"member": "ZrCp(NMe₂)₃", "note": "Its own record lists a doubt.", "r²SCAN+rVV10": 0.15, "HSE06-D3(BJ)": 0.09, "rev-vdW-DF2": 0.12, "RPBE": 0.05, "ωB97M-V": 0.13}], "agreement": {"margin": 0.03, "all methods but RPBE": {"on_each_member's_sign": {"agree": 2, "disagree": 0}, "on_each_pair's_order": {"agree": 1, "disagree": 0}}, "all methods": {"on_each_member's_sign": {"agree": 2, "disagree": 0}, "on_each_pair's_order": {"agree": 1, "disagree": 0}}, "HSE06-D3(BJ) against r²SCAN+rVV10": {"on_each_member's_sign": {"agree": 2, "disagree": 0}, "on_each_pair's_order": {"agree": 1, "disagree": 0}, "mean_difference": -0.085, "mean_absolute_difference_as_percent_of_the_mean_size": 40.5, "mean_absolute_difference_in_changes_between_members_as_percent_of_their_mean_size": 41.7}, "rev-vdW-DF2 against r²SCAN+rVV10": {"on_each_member's_sign": {"agree": 2, "disagree": 0}, "on_each_pair's_order": {"agree": 1, "disagree": 0}, "mean_difference": -0.04, "mean_absolute_difference_as_percent_of_the_mean_size": 19.0, "mean_absolute_difference_in_changes_between_members_as_percent_of_their_mean_size": 16.7}, "ωB97M-V against r²SCAN+rVV10": {"on_each_member's_sign": {"agree": 2, "disagree": 0}, "on_each_pair's_order": {"agree": 1, "disagree": 0}, "mean_difference": -0.055, "mean_absolute_difference_as_percent_of_the_mean_size": 26.2, "mean_absolute_difference_in_changes_between_members_as_percent_of_their_mean_size": 58.3}, "RPBE against r²SCAN+rVV10": {"on_each_member's_sign": {"agree": 2, "disagree": 0}, "on_each_pair's_order": {"agree": 1, "disagree": 0}, "mean_difference": -0.125, "mean_absolute_difference_as_percent_of_the_mean_size": 59.5, "mean_absolute_difference_in_changes_between_members_as_percent_of_their_mean_size": 41.7}}}, {"quantity": "the saddle's energy from the gas, in eV", "methods_and_checks": ["Plane-wave PAW DFT on slabs in the DFT code, with no zero-point terms. A learned potential proposed the structures, r²SCAN+rVV10 converged them, and any other method is a single point on those. This sort of step hasn't been checked against measurements. Where 17 of our saddles' energies from the gas were set against experiments, mostly for small molecules on silicon and metals, r²SCAN+rVV10 was off by 0.38 eV on average (70% of their mean size), and too low in 16. On the same structures the error was 0.30 eV (55%) in rev-vdW-DF2, 0.28 eV (51%) in RPBE. RPBE has no dispersion term, so can put a state that dispersion binds, as it does a large adsorbed molecule, far too high. The methods' agreement is therefore also counted without it."], "members": [{"member": "Zr(NMe₂)₄", "note": "Its own record lists a doubt. It counts from a metastable form of the surface, which other members may not.", "r²SCAN+rVV10": -0.46, "HSE06-D3(BJ)": -0.3, "rev-vdW-DF2": -0.53, "RPBE": -0.25, "ωB97M-V": -0.25}, {"member": "ZrCp(NMe₂)₃", "note": "Its own record lists a doubt.", "r²SCAN+rVV10": -0.45, "HSE06-D3(BJ)": -0.34, "rev-vdW-DF2": -0.53, "RPBE": -0.25, "ωB97M-V": -0.26}], "agreement": {"margin": 0.03, "all methods but RPBE": {"on_each_member's_sign": {"agree": 2, "disagree": 0}, "on_each_pair's_order": {"agree": 0, "disagree": 0, "too_close_to_tell": 1}}, "all methods": {"on_each_member's_sign": {"agree": 2, "disagree": 0}, "on_each_pair's_order": {"agree": 0, "disagree": 0, "too_close_to_tell": 1}}, "HSE06-D3(BJ) against r²SCAN+rVV10": {"on_each_member's_sign": {"agree": 2, "disagree": 0}, "on_each_pair's_order": {"agree": 0, "disagree": 0, "too_close_to_tell": 1}, "mean_difference": 0.135, "mean_absolute_difference_as_percent_of_the_mean_size": 29.7, "mean_absolute_difference_in_changes_between_members_as_percent_of_their_mean_size": null}, "rev-vdW-DF2 against r²SCAN+rVV10": {"on_each_member's_sign": {"agree": 2, "disagree": 0}, "on_each_pair's_order": {"agree": 0, "disagree": 0, "too_close_to_tell": 1}, "mean_difference": -0.075, "mean_absolute_difference_as_percent_of_the_mean_size": 16.5, "mean_absolute_difference_in_changes_between_members_as_percent_of_their_mean_size": null}, "ωB97M-V against r²SCAN+rVV10": {"on_each_member's_sign": {"agree": 2, "disagree": 0}, "on_each_pair's_order": {"agree": 0, "disagree": 0, "too_close_to_tell": 1}, "mean_difference": 0.2, "mean_absolute_difference_as_percent_of_the_mean_size": 44.0, "mean_absolute_difference_in_changes_between_members_as_percent_of_their_mean_size": null}, "RPBE against r²SCAN+rVV10": {"on_each_member's_sign": {"agree": 2, "disagree": 0}, "on_each_pair's_order": {"agree": 0, "disagree": 0, "too_close_to_tell": 1}, "mean_difference": 0.205, "mean_absolute_difference_as_percent_of_the_mean_size": 45.1, "mean_absolute_difference_in_changes_between_members_as_percent_of_their_mean_size": null}}}, {"quantity": "the adsorption energy, in eV", "methods_and_checks": ["Plane-wave PAW DFT on slabs in the DFT code, with no zero-point terms. A learned potential proposed the structures, r²SCAN+rVV10 converged them, and any other method is a single point on those. This sort of step hasn't been checked against measurements. Where 17 of our saddles' energies from the gas were set against experiments, mostly for small molecules on silicon and metals, r²SCAN+rVV10 was off by 0.38 eV on average (70% of their mean size), and too low in 16. On the same structures the error was 0.30 eV (55%) in rev-vdW-DF2, 0.28 eV (51%) in RPBE. RPBE has no dispersion term, so can put a state that dispersion binds, as it does a large adsorbed molecule, far too high. The methods' agreement is therefore also counted without it."], "members": [{"member": "Zr(NMe₂)₄", "note": "Its own record lists a doubt. It counts from a metastable form of the surface, which other members may not. In its adsorbed state the surface is already a radical, so the gas has begun to react.", "r²SCAN+rVV10": -0.73, "HSE06-D3(BJ)": -0.46, "rev-vdW-DF2": -0.75, "RPBE": -0.37, "ωB97M-V": -0.43}, {"member": "ZrCp(NMe₂)₃", "note": "Its own record lists a doubt. In its adsorbed state the surface is already a radical, so the gas has begun to react.", "r²SCAN+rVV10": -0.6, "HSE06-D3(BJ)": -0.44, "rev-vdW-DF2": -0.65, "RPBE": -0.31, "ωB97M-V": -0.39}], "agreement": {"margin": 0.03, "all methods but RPBE": {"on_each_member's_sign": {"agree": 2, "disagree": 0}, "on_each_pair's_order": {"agree": 0, "disagree": 0, "too_close_to_tell": 1}}, "all methods": {"on_each_member's_sign": {"agree": 2, "disagree": 0}, "on_each_pair's_order": {"agree": 0, "disagree": 0, "too_close_to_tell": 1}}, "HSE06-D3(BJ) against r²SCAN+rVV10": {"on_each_member's_sign": {"agree": 2, "disagree": 0}, "on_each_pair's_order": {"agree": 0, "disagree": 0, "too_close_to_tell": 1}, "mean_difference": 0.215, "mean_absolute_difference_as_percent_of_the_mean_size": 32.3, "mean_absolute_difference_in_changes_between_members_as_percent_of_their_mean_size": 84.6}, "rev-vdW-DF2 against r²SCAN+rVV10": {"on_each_member's_sign": {"agree": 2, "disagree": 0}, "on_each_pair's_order": {"agree": 1, "disagree": 0}, "mean_difference": -0.035, "mean_absolute_difference_as_percent_of_the_mean_size": 5.3, "mean_absolute_difference_in_changes_between_members_as_percent_of_their_mean_size": 23.1}, "ωB97M-V against r²SCAN+rVV10": {"on_each_member's_sign": {"agree": 2, "disagree": 0}, "on_each_pair's_order": {"agree": 1, "disagree": 0}, "mean_difference": 0.255, "mean_absolute_difference_as_percent_of_the_mean_size": 38.3, "mean_absolute_difference_in_changes_between_members_as_percent_of_their_mean_size": 69.2}, "RPBE against r²SCAN+rVV10": {"on_each_member's_sign": {"agree": 2, "disagree": 0}, "on_each_pair's_order": {"agree": 1, "disagree": 0}, "mean_difference": 0.325, "mean_absolute_difference_as_percent_of_the_mean_size": 48.9, "mean_absolute_difference_in_changes_between_members_as_percent_of_their_mean_size": 53.8}}}]}